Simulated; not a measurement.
{"formula": "ZrRhCuSi2", "space_group": "I-4m2", "property": "relaxed structure and formation energy", "method": {"name": "r²SCAN", "program": "dft", "known_error": "On alloys and other crystals with few anions or none in our tests, it missed measured formation enthalpies by 0.05 eV per atom and volumes by 1.5% on average. Its competing phases and elements may have used any of our builds. Put on one zero, their energies agreed within 0.13 meV per atom in nine of ten, but about one magnetic run in fifty ended in another state."}, "notes": ["A learned potential took the relaxation's first steps, and DFT finished it. No distortion of lower symmetry was looked for, except any that an order of spins or orbitals brings, so the crystal may be unstable against one.", "The hull is built from a list of measured and predicted phases of these elements, in the same method. Most of those were relaxed by a learned potential and then loosely by DFT, which in a few left the potential's cell as it was.", "In our tests the cohesive energies of 22 transition metals missed by 0.4 eV per atom on average, and a compound carries its elements' errors in proportion.", "The states at the Fermi level are averaged over about 0.1 eV.", "The formation energy is relative to ω-Zr (lower in r²SCAN than its usual form), fcc Rh, fcc Cu and diamond Si.", "Our list of phases has no other structure of this formula, so none was compared."], "values": {"formation_energy_eV_per_atom": -0.784, "energy_above_hull_meV_per_atom": 0, "cohesive_energy_eV_per_atom": 5.66, "band_gap_eV": 0.0, "states_at_fermi_level_per_eV_per_atom": 0.46, "unenhanced_sommerfeld_coefficient_mJ_per_K2_per_mol_of_atoms": 1.09, "density_g_per_cm3": 7.08, "volume_Å3_per_atom": 14.72, "magnetic_order": "none", "dimensions_of_bonding": 3, "is_polar": false, "nearest_neighbours_Å": {"Si–Si": 2.31, "Cu–Si": 2.37, "Rh–Si": 2.37, "Zr–Si": 2.91}, "neighbours": {"Zr": "8 Si at 2.91 Å, 4 Rh at 3.20 Å, 4 Cu at 3.20 Å and 4 Zr at 3.78 Å", "Rh": "4 Si at 2.37 Å, 4 Cu at 2.67 Å and 4 Zr at 3.20 Å [distorted cuboctahedron]", "Cu": "4 Si at 2.37 Å, 4 Rh at 2.67 Å and 4 Zr at 3.20 Å [distorted cuboctahedron]", "Si": "1 Si at 2.31 Å, 2 Rh at 2.37 Å, 2 Cu at 2.37 Å and 4 Zr at 2.91 Å"}, "shortest_distances_of_other_pairs_Å": {"Rh–Rh": 3.78, "Cu–Cu": 3.78}, "lowest_mixture_of_other_formulas": [{"formula": "ZrCu2Si2", "space_group": "I4/mmm", "share_of_atoms": 0.5, "formation_energy_eV_per_atom": -0.5, "structure_is_from": "Alexandria"}, {"formula": "ZrRh2Si2", "space_group": "I4/mmm", "share_of_atoms": 0.5, "formation_energy_eV_per_atom": -1.053, "structure_is_by_analogy": true}], "energy_above_that_mixture_meV_per_atom": -7}, "structure": {"cell": {"a": 3.777, "c": 10.322}, "sites": [["Zr", "2a", 0, 0, 0], ["Rh", "2c", 0, 0.5, 0.25], ["Cu", "2d", 0, 0.5, 0.75], ["Si", "4e", 0, 0, 0.3883]], "relaxed_in": "r²SCAN", "before_relaxation": {"source": "a calculated one from the Open Quantum Materials Database", "space_group": "I-4m2", "cell": {"a": 3.799, "c": 10.361}, "sites": [["Zr", "2a", 0, 0, 0], ["Rh", "2c", 0, 0.5, 0.25], ["Cu", "2d", 0, 0.5, 0.75], ["Si", "4e", 0, 0, 0.3888]]}}, "notes_on_the_results": {"notes": ["No lower state came from starting with parallel or opposed spins."]}, "run_times": {"relaxation_and_ground_state": ["The learned potential PET-MAD, first guess at the structure, which DFT may not use (5 atoms): 13 s on 4 vCPUs (Intel Xeon).", "r²SCAN single point, 9 runs: from 7 s (5 atoms, 576 k-points, light settings) to 24 s (10 atoms, 256 k-points, spin-polarised, light settings) on 4 vCPUs, summing to 2.0 min.", "r²SCAN single point (10 atoms, 288 k-points, spin-polarised, light settings): 15 s on 16 vCPUs (AMD EPYC).", "r²SCAN relaxation, 2 runs (5 atoms, 5 steps): 22 s (1,200 k-points) and 24 s (512 k-points) on 4 vCPUs (Intel Xeon).", "r²SCAN single point with band energies (5 atoms, 576 k-points, bands at 284 k-points): 19 s on 4 vCPUs (AMD EPYC).", "Together these used 17 vCPU-minutes."]}}